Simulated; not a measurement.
{"reaction": "SbH2(NHMe) → SbH3 + HN=CH2", "what": "β-Hydride elimination from NHMe in dihydrido(methylamido)antimony, in the gas", "ligands": {"NHMe": "methylamido"}, "about": "Each species is calculated as one uncharged molecule in vacuum, in its lowest form found, whatever its form in a real solid, liquid or vapour. Molecules are chosen to fill series, and some have never been made.", "series": ["β-Hydride elimination from NHMe in MH2(NHMe), in the gas", "β-Hydride elimination from X in SbH2X, in the gas"], "method": {"program": "The DFT code, in Gaussian basis sets, with all electrons and scalar relativity (X2C).", "structures": "Shapes, conformers and spins were searched with the learned potential OrbMol-v2. The lowest few of each spin were then relaxed in PBE0-D3(BJ), which also gave the harmonic vibrations. That used x2c-TZVPPall on C and H, and the energies' basis on other atoms.", "energies": "Single points on those structures, each with a search for lower electronic states, in x2c-TZVPPall (quadruple zeta from K on) with added diffuse functions, and with no counterpoise correction. Open shells are unrestricted, and so is a singlet where that lowers it. Each species has the spin that is lowest in ωB97M-V, which is the main method. ωB97M(2) is a double hybrid.", "CCSD(T)": "On restricted Hartree–Fock orbitals, in x2c-TZVPPall, plus MP2's change on going to x2c-QZVPPall with added diffuse functions. Hf to Hg instead have cc-pwCVTZ-PP and cc-pwCVQZ-PP, with core potentials. The valence is correlated, with any shells just under it, and the rest is frozen. It isn't extrapolated to a complete basis.", "thermal_terms": "An ideal gas at 1 bar, of rigid rotors with PBE0-D3(BJ)'s unscaled harmonic vibrations. The entropy of modes under about 100 cm⁻¹ is damped by Grimme's formula. Only one conformer counts, so entropies and free energies of floppy molecules are rough. All the methods share these terms, and the spin–orbit shift.", "charges_and_bond_orders": "Intrinsic charges and spin populations come from the DFT code's own form of intrinsic atomic orbitals, and bond orders are Wiberg–Mayer indices in similar orbitals.", "spin_orbit_coupling": "Its shift is that of self-consistent two-component PBE0, in a triple-zeta basis with spin–orbit core potentials on heavy atoms. A light degenerate radical has its first-order lowering instead, and a free F, Cl or Br atom has its hydride's shift plus that lowering (an atom's from the DFT code's built-in PBE atom)."}, "check_against_measurements": "This kind of step is unchecked, as the check had no such case. On 16 measured enthalpies of reductive elimination (of H2, CH4, SiH4 or a halogen, mostly from groups 13 and 14), ωB97M-V is off by a mean of 11 kJ/mol (3.7%), and passes the marks that were set beforehand.", "check_of_the_search": "Of 139 random reactions that were searched again, with 2.5 times the effort and other random starts, 0 of 263 species and 2 of 32 saddles came out over 4 kJ/mol lower. The largest fall in a barrier was 41 kJ/mol (13%). The reaction enthalpies moved by a mean of 0.1 kJ/mol (0.04%). That leaves out 1 whose repeat hadn't ended.", "products_less_reactants": {"enthalpy_at_298_K_kJ_per_mol": {"ωB97M-V": 85.4, "PBE0-D3(BJ)": 96.8, "r²SCAN-D4": 91.2, "ωB97M(2)": 87.7, "CCSD(T)": 81.9}, "agreement": "The 5 values agree on its sign. They span 15 kJ/mol, or 17% of ωB97M-V's.", "its_parts_kJ_per_mol": {"ωB97M-V electronic energy": 103.2, "spin–orbit shift": -0.1, "PBE0-D3(BJ) zero-point energy": -21.8, "heating to 298 K": 4.2}, "PBE0-D3(BJ)_entropy_at_298_K_J_per_mol_K": 143, "ωB97M-V_Gibbs_energy_at_1_bar_kJ_per_mol": {"298 K": 43, "500 K": 14, "700 K": -14}, "D3(BJ)_dispersion's_part_of_PBE0's_value_kJ_per_mol": 7.6}, "barrier": {"path": "One step, in the reactant's spin, in which a hydrogen moves from the ligand's β carbon to the centre, through a four-membered ring. No other mechanism was searched, and one may be faster.", "search": "It's the lowest found in 16 tries with the learned potential OrbMol-v2, refined in PBE0-D3(BJ). It was followed downhill to both sides in PBE0-D3(BJ) too.", "check_against_measurements": "This reaction counts as unchecked, as the check had too few cases like it. A check on 9 measured activation energies (of β-hydride elimination from alkyls of B, Al and Ga, and of the decay of SiH4, Si2H6 and GeH4) missed its marks, as only 5 gave a saddle in PBE0. With ωB97M-V added for such saddles, 9 of the same cases give one, and ωB97M-V is off by a mean of 10 kJ/mol (6.3%), and most on Si2H6, whose saddle lies under its products. Its changes between like molecules are 83% off, and too few are clear for a verdict.", "from_the_separate_reactants_to_the_saddle_without_tunnelling": {"enthalpy_at_298_K_kJ_per_mol": {"ωB97M-V": 302.6, "PBE0-D3(BJ)": 293.3, "r²SCAN-D4": 282.9, "ωB97M(2)": 308.2, "CCSD(T)": 303.1}, "agreement": "The 5 values agree on its sign. They span 25 kJ/mol, or 8% of ωB97M-V's.", "its_parts_kJ_per_mol": {"ωB97M-V electronic energy": 323.5, "spin–orbit shift": 0.0, "PBE0-D3(BJ) zero-point energy": -19.9, "heating to 298 K": -1.1}, "PBE0-D3(BJ)_entropy_at_298_K_J_per_mol_K": -9, "ωB97M-V_Gibbs_energy_at_1_bar_kJ_per_mol": {"298 K": 305, "500 K": 307, "700 K": 308}, "D3(BJ)_dispersion's_part_of_PBE0's_value_kJ_per_mol": -1.2}, "saddle_in_PBE0-D3(BJ)": {"imaginary_wavenumber_cm⁻¹": 856, "breaking": [{"bond": "C–H", "length_Å": 2.065, "order": 0.21}, {"bond": "Sb–N", "length_Å": 2.171, "order": 0.55}], "forming": [{"bond": "Sb–H", "length_Å": 2.097, "order": 0.43}], "moving_hydrogen's_intrinsic_charge_e": -0.35, "centre's_intrinsic_charge_e": 0.59, "atoms_Å": "Sb 0.000 0.000 0.000; H 1.467 1.004 0.279; H -0.895 1.420 -0.327; C 0.267 -0.914 -2.694; N 0.863 -0.006 -1.992; H -1.345 -0.773 -1.411; H 0.167 -0.826 -3.774; H 0.046 -1.877 -2.262; H 1.130 0.854 -2.446"}}, "rates": {"method": "Transition-state theory for this one path, with no tunnelling or recrossing. It's capped where the step or its reverse would outrun the collisions of hard spheres 5 Å across. It's the forward rate alone, in the high-pressure limit, so a small molecule at a reactor's pressure can be far slower, and a surface far faster. The rates aren't checked against measurements, and an error of 10 kJ/mol changes one 8-fold at 300 °C. The methods share their entropies, whose error can be tenfold too, and isn't in the spread.", "200 °C": {"log10_of_the_rate_per_s": {"ωB97M-V": -20.9, "PBE0-D3(BJ)": -19.8, "r²SCAN-D4": -18.7, "ωB97M(2)": -21.5, "CCSD(T)": -20.9}, "spread_across_methods_in_powers_of_ten": 2.8, "in_ωB97M-V": {"set_by": "the saddle", "ΔH_kJ_per_mol": 303, "log10_of_the_prefactor_of_exp(−ΔH/RT)_per_s": 12.6}}, "300 °C": {"log10_of_the_rate_per_s": {"ωB97M-V": -14.9, "PBE0-D3(BJ)": -14.1, "r²SCAN-D4": -13.1, "ωB97M(2)": -15.4, "CCSD(T)": -15.0}, "spread_across_methods_in_powers_of_ten": 2.3, "in_ωB97M-V": {"set_by": "the saddle", "ΔH_kJ_per_mol": 303, "log10_of_the_prefactor_of_exp(−ΔH/RT)_per_s": 12.7}}, "400 °C": {"log10_of_the_rate_per_s": {"ωB97M-V": -10.7, "PBE0-D3(BJ)": -10.0, "r²SCAN-D4": -9.2, "ωB97M(2)": -11.2, "CCSD(T)": -10.8}, "spread_across_methods_in_powers_of_ten": 2.0, "in_ωB97M-V": {"set_by": "the saddle", "ΔH_kJ_per_mol": 303, "log10_of_the_prefactor_of_exp(−ΔH/RT)_per_s": 12.8}}}, "species": [{"species": "SbH2(NHMe)", "name": "dihydrido(methylamido)antimony", "formula": "CH6NSb", "spin": "singlet", "starts_relaxed": {"by the learned potential": 24, "by DFT, until clearly higher": 2}, "in_PBE0-D3(BJ)": {"bonds_to_the_centre": [{"ligand": "H", "count": 1, "distances_Å": {"Sb–H": 1.713}, "bond_order": 0.96, "relaxed_force_constant_N_per_m": 222, "ligand's_intrinsic_charge_e": -0.11}, {"ligand": "H", "count": 1, "distances_Å": {"Sb–H": 1.728}, "bond_order": 0.93, "relaxed_force_constant_N_per_m": 206, "ligand's_intrinsic_charge_e": -0.14}, {"ligand": "NHMe", "count": 1, "distances_Å": {"Sb–N": 2.027}, "bond_order": 0.9, "relaxed_force_constant_N_per_m": 255, "ligand's_intrinsic_charge_e": -0.33}], "angles_degrees": {"H–Sb–H": [90], "H–Sb–N": [93, 98]}, "centre's_charge_e": {"intrinsic": 0.58, "Bader": 1.2}, "dipole_moment_D": 0.83, "highest_filled_level_eV": -6.76, "orbital_gap_eV": 5.99, "zero_point_energy_kJ_per_mol": 177.2, "entropy_at_298_K_J_per_mol_K": 317, "strongest_harmonic_infrared_bands_[cm⁻¹,km/mol]": [[480, 83], [1119, 57], [1880, 218], [1946, 169], [2984, 74]], "atoms_Å": "Sb 0.000 0.000 0.000; H -1.096 0.503 1.217; H 1.321 0.557 0.965; C -0.033 2.976 -0.472; N -0.275 1.687 -1.089; H -0.277 3.779 -1.174; H 0.998 3.128 -0.125; H -0.689 3.090 0.394; H 0.183 1.609 -1.986"}}, {"species": "SbH3", "name": "antimony trihydride", "formula": "H3Sb", "spin": "singlet", "starts_relaxed": {"by the learned potential": 16, "by DFT, until clearly higher": 3}, "in_PBE0-D3(BJ)": {"bonds_to_the_centre": [{"ligand": "H", "count": 3, "distances_Å": {"Sb–H": 1.708}, "bond_order": 0.99, "relaxed_force_constant_N_per_m": 228, "ligand's_intrinsic_charge_e": -0.09}], "angles_degrees": {"H–Sb–H": [92]}, "centre's_charge_e": {"intrinsic": 0.26, "Bader": 0.97}, "dipole_moment_D": 0.26, "highest_filled_level_eV": -7.52, "orbital_gap_eV": 7.17, "zero_point_energy_kJ_per_mol": 50.2, "entropy_at_298_K_J_per_mol_K": 233, "strongest_harmonic_infrared_bands_[cm⁻¹,km/mol]": [[799, 57], [842, 38], [1971, 459]], "atoms_Å": "Sb 0.000 0.000 0.000; H 1.153 -0.791 -0.980; H -1.027 0.261 -1.340; H -0.774 -1.479 0.363"}}, {"species": "HN=CH2", "name": "methanimine", "formula": "CH3N", "smiles": "C=N", "spin": "singlet"}], "run_times": ["search over shapes, conformers and spins, with the learned potential OrbMol-v2, 3 runs (4 to 9 atoms): 16 to 23 s each on 4 vCPUs (AMD EPYC).", "PBE0-D3(BJ) relaxations and vibrations, in the DFT code, 3 runs (4 to 9 atoms): 31 to 146 s each on 4 vCPUs (AMD EPYC).", "single points in four functionals, with PBE0's charges and bond orders, in the DFT code, 4 runs (4 to 9 atoms): 21 to 89 s each on 4 vCPUs (AMD EPYC).", "PBE0 single points without and with spin–orbit coupling, in the DFT code, 4 runs (4 to 9 atoms): 5 to 11 s each on 4 vCPUs (AMD EPYC).", "CCSD(T) in a triple-zeta basis, and MP2 in a quadruple-zeta one, in the DFT code, 2 runs (9 atoms): 29 to 32 s each on 8 vCPUs (AMD EPYC).", "CCSD(T) in a triple-zeta basis, and MP2 in a quadruple-zeta one, in the DFT code, 2 runs (4 to 5 atoms): 7 to 10 s each on 4 vCPUs (AMD EPYC).", "search for the saddle point, with the learned potential OrbMol-v2 (9 atoms): 107 s on 4 vCPUs (AMD EPYC).", "PBE0-D3(BJ) saddle search and vibrations, in the DFT code (9 atoms): 202 s on 4 vCPUs (AMD EPYC)."]}